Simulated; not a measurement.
{"material": "amorphous Si₆₄B₃₆ at 2.424 g/cm³", "family": "covalent amorphous films", "design": {"base": "B", "second": "Si", "second_percent": 64, "third": null, "third_percent": 0, "fourth": null, "fourth_percent": 0, "packing": 103}, "nominal_atomic_percent": {"B": 36.0, "Si": 64.0}, "method": "One cell of this glass, which learned potentials quenched from the melt and DFT then relaxed. One cell's values scatter about the glass's. Springs hindered gas molecules from forming while it was hot, and where there is Si they also hinder any O from bonding to C or H. The density is an input. So fast a quench leaves far more dangling bonds than a real film has, and the composition may really crystallise or unmix. VASP then calculated the cells in r²SCAN+rVV10 at one k-point, without spin. A cell counts as relaxed if no force is over 0.15 eV/Å. A learned potential proposes how the ions follow a strain or a field, and directions in which it slides are pinned. That can leave one cell's modulus a fifth too high. The moduli are Voigt's averages, an upper bound. Neighbours are counted within 0.4 Å of the sum of their covalent radii but not across four-membered rings, and their means are over the atoms other than hydrogen. The mean bond length averages each kind of bond's median, and leaves out bonds to hydrogen. The formation energy is from the elements' crystals and molecules, whose runs had their own cutoff and k-meshes, with no correction. The electrons' responses are plain r²SCAN's. The spectrum is of independent electrons on a finer mesh, with the empty bands raised by HSE06's shift. The index is at 633 nm, from ε∞ in a finite field, with that spectrum's dispersion. A defect's absorption can pull a cell's index below √ε∞.", "check_against_measurements": {"summary": "Against measurements on deposited films, at their measured densities, this method's mean error, and its root-mean-square error in a change, were: Young's modulus 15% high and 31% (9 cases, and 4 with no value); index 31% high and 76% (10 cases, and 7 with no value); dielectric constant κ 4% low and 23% (13 cases, and 1 with no value). Over amorphous materials of all sorts, they were 1% high and 2% for 50 bond lengths, and 1% high and 13% for 53 coordination numbers. The index did no better than predicting no change. No formation energy or thermal conductivity was compared.", "properties": {"Young's modulus": {"bar": "missed, with an error in a change of 31%, against a bar of 22% and 143% for predicting no change", "least_change_taken_as_resolved": "37%"}, "dielectric constant κ": {"bar": "missed, with an error in a change of 23%, against a bar of 15% and 40% for predicting no change", "least_change_taken_as_resolved": "27%"}, "mean bond length": {"bar": "missed, with an error in a change of 2.7% among films, against a bar of 2% and 22% for predicting no change", "least_change_taken_as_resolved": "4%"}, "mean coordination number": {"bar": "missed, with an error in a change of 13% (15% among films), against a bar of 10% and 69% for predicting no change", "least_change_taken_as_resolved": "17%"}}, "failed": {"refractive index": "an error in a change of 76%, against a bar of 3.5% and 18% for predicting no change"}}, "atoms_in_the_cell": {"B": 36, "Si": 64}, "density_g_per_cm3": 2.424, "youngs_modulus_gpa": 139.991, "mean_coordination": 4.54, "mean_bond_length_angstrom": 2.124, "formation_energy_ev_per_atom": 0.348, "pressure_gpa": -0.441, "bulk_modulus_gpa": 98.34, "shear_modulus_gpa": 55.431, "hse06_gap_between_levels_at_gamma_ev": 0.336, "failures": ["It gave no response to a field. Its gap in r²SCAN is under 0.25 eV, which is too narrow for a finite field."], "structure_from_the_learned_potential": {"cubic_cell_side_angstrom": 11.442, "positions_angstrom": {"B": [[2.314, 7.38, 5.313], [0.125, 2.545, 0.571], [0.744, 2.66, 3.835], [2.681, 6.127, 6.447], [3.27, 7.706, 6.78], [0.8, 9.095, 7.286], [5.335, 1.085, 3.459], [4.99, 1.836, 0.01], [4.327, 1.687, 4.772], [7.517, 10.368, 6.603], [5.701, 4.684, 10.127], [3.842, 1.924, 3.174], [6.057, 1.726, 4.97], [6.71, 4.257, 11.365], [9.478, 1.03, 5.059], [6.066, 8.619, 10.231], [1.484, 11.326, 11.345], [5.434, 8.609, 0.373], [7.296, 5.539, 10.353], [4.492, 7.835, 10.572], [3.136, 10.873, 10.815], [5.999, 2.987, 10.207], [7.183, 7.275, 9.725], [1.435, 1.409, 0.725], [5.816, 11.077, 2.705], [6.214, 5.872, 8.99], [4.058, 0.135, 9.498], [10.754, 0.054, 5.592], [1.636, 10.741, 3.377], [7.681, 0.138, 9.46], [1.253, 5.923, 5.562], [4.751, 0.167, 11.083], [2.179, 8.936, 6.139], [5.196, 7.114, 0.971], [5.543, 7.475, 9.064], [2.547, 9.056, 7.837]], "Si": [[4.664, 10.252, 1.206], [4.409, 2.09, 9.401], [7.64, 5.981, 3.846], [3.217, 2.93, 7.632], [10.723, 5.722, 10.987], [8.695, 10.374, 8.201], [2.926, 1.082, 6.153], [7.136, 7.307, 0.364], [7.625, 0.546, 5.557], [11.294, 10.085, 4.211], [10.496, 5.673, 1.895], [6.199, 5.098, 7.094], [9.101, 2.906, 5.615], [9.048, 5.087, 9.437], [8.254, 0.649, 11.368], [5.222, 7.918, 7.126], [4.161, 5.984, 9.814], [4.901, 7.287, 2.964], [5.08, 5.17, 0.861], [3.625, 10.812, 7.729], [6.756, 2.597, 3.13], [10.803, 5.444, 6.03], [9.151, 9.442, 3.164], [0.349, 8.06, 5.569], [9.405, 2.875, 8.893], [6.084, 10.609, 9.937], [2.651, 7.436, 3.319], [2.943, 8.971, 10.074], [5.725, 4.791, 3.15], [9.6, 4.688, 4.083], [1.637, 4.439, 4.1], [3.91, 3.764, 4.233], [8.928, 1.554, 3.179], [5.358, 9.564, 4.036], [7.206, 1.983, 8.782], [5.565, 10.095, 6.567], [1.43, 5.792, 2.251], [0.582, 1.624, 5.568], [0.222, 0.292, 9.536], [8.744, 7.311, 2.184], [0.89, 4.032, 10.89], [2.767, 4.589, 0.743], [2.939, 10.3, 4.845], [1.851, 1.237, 2.835], [10.789, 2.884, 2.42], [2.222, 5.989, 8.372], [6.891, 2.883, 6.505], [1.078, 9.385, 0.105], [9.219, 6.489, 7.473], [10.786, 8.036, 10.562], [2.481, 9.469, 2.106], [2.216, 1.305, 10.165], [7.618, 9.186, 5.012], [1.317, 3.829, 8.624], [3.427, 2.365, 1.209], [0.99, 7.91, 8.887], [10.27, 1.697, 10.754], [10.988, 10.681, 7.471], [8.907, 8.202, 9.059], [11.03, 3.215, 7.135], [6.818, 2.41, 0.657], [4.03, 4.692, 6.371], [7.318, 6.935, 6.009], [7.835, 11.112, 2.099]]}}, "structure_relaxed_by_dft": {"cubic_cell_side_angstrom": 11.442, "positions_angstrom": {"B": [[2.254, 7.4, 5.314], [0.105, 2.634, 0.603], [0.704, 2.677, 3.889], [2.669, 6.124, 6.434], [3.257, 7.685, 6.808], [0.772, 9.087, 7.364], [5.319, 1.052, 3.511], [4.986, 1.87, 11.437], [4.303, 1.705, 4.799], [7.496, 10.33, 6.512], [5.672, 4.666, 10.107], [3.798, 1.895, 3.204], [6.078, 1.736, 4.954], [6.695, 4.278, 11.361], [9.544, 1.065, 5.038], [6.171, 8.598, 10.23], [1.602, 11.428, 11.313], [5.41, 8.654, 0.34], [7.319, 5.522, 10.321], [4.528, 7.867, 10.532], [3.17, 10.948, 10.84], [5.918, 2.955, 10.182], [7.238, 7.266, 9.689], [1.458, 1.476, 0.804], [5.83, 11.033, 2.71], [6.213, 5.865, 8.963], [4.28, 11.175, 9.475], [10.715, 11.436, 5.61], [1.484, 10.746, 3.281], [7.716, 0.165, 9.441], [1.222, 5.922, 5.568], [4.78, 0.222, 11.049], [2.111, 8.941, 6.191], [5.167, 7.138, 0.92], [5.6, 7.473, 9.018], [2.578, 9.046, 7.84]], "Si": [[4.66, 10.303, 1.2], [4.24, 1.795, 9.539], [7.677, 5.905, 3.848], [3.228, 2.888, 7.704], [10.725, 5.8, 10.931], [8.66, 10.408, 8.153], [2.906, 1.094, 6.182], [7.109, 7.242, 0.307], [7.652, 0.552, 5.56], [11.209, 10.023, 4.195], [10.51, 5.694, 1.836], [6.186, 5.064, 7.098], [9.098, 2.903, 5.644], [9.073, 5.086, 9.421], [8.272, 0.64, 11.355], [5.239, 7.902, 7.093], [4.198, 6.03, 9.78], [4.888, 7.261, 2.927], [5.114, 5.176, 0.896], [3.736, 10.755, 7.631], [6.729, 2.567, 3.045], [10.811, 5.377, 6.069], [9.163, 9.375, 3.107], [0.308, 8.054, 5.657], [9.378, 2.871, 8.976], [6.16, 10.533, 9.871], [2.659, 7.483, 3.333], [3.081, 9.093, 9.899], [5.711, 4.789, 3.188], [9.631, 4.642, 4.097], [1.63, 4.436, 4.135], [3.885, 3.781, 4.268], [8.894, 1.541, 3.156], [5.655, 9.389, 3.942], [7.185, 1.996, 8.802], [5.543, 10.012, 6.288], [1.428, 5.831, 2.296], [0.442, 1.685, 5.629], [0.215, 0.289, 9.614], [8.696, 7.255, 2.136], [0.917, 4.132, 10.97], [2.785, 4.608, 0.854], [2.355, 10.533, 5.019], [1.757, 1.262, 2.844], [10.727, 2.962, 2.488], [2.264, 6.05, 8.391], [6.897, 2.851, 6.505], [1.186, 9.447, 11.42], [9.249, 6.47, 7.462], [10.745, 8.128, 10.58], [2.481, 9.5, 2.086], [1.999, 1.656, 10.287], [7.756, 9.057, 5.003], [1.366, 3.872, 8.673], [3.432, 2.365, 1.255], [1.029, 7.938, 8.991], [10.263, 1.708, 10.817], [11.003, 10.701, 7.512], [8.934, 8.221, 8.978], [11.019, 3.219, 7.258], [6.846, 2.411, 0.593], [4.017, 4.653, 6.411], [7.372, 6.87, 6.003], [7.851, 11.087, 2.07]]}}, "run_times": ["melt and quenches on learned NEPs in LAMMPS, and an anneal on PET-MAD-S 1.6, 6 runs (100 atoms): 5,330 to 5,554 s each on 4 vCPUs (AMD EPYC).", "r²SCAN+rVV10 relaxation in VASP, 6 runs (100 atoms): 430 to 584 s each on 16 vCPUs (AMD EPYC, Intel Xeon).", "r²SCAN response to a field in VASP, 2 runs (100 atoms): 1,564 to 6,594 s each on 16 vCPUs (AMD EPYC).", "r²SCAN+rVV10 force constants in VASP, 2 runs (100 atoms): 281 to 420 s each on 16 vCPUs (AMD EPYC, Intel Xeon).", "r²SCAN+rVV10 elastic constants in VASP, 6 runs (100 atoms): 489 to 862 s each on 16 vCPUs (AMD EPYC, Intel Xeon).", "HSE06 levels in VASP, 4 runs (100 atoms): 42 to 167 s each on 16 vCPUs (AMD EPYC, Intel Xeon).", "r²SCAN optical spectrum in VASP, 4 runs (100 atoms): 297 to 335 s each on 16 vCPUs (AMD EPYC).", "r²SCAN response to a field in VASP, with no result, 2 runs: 24 to 40 s each on 16 vCPUs (AMD EPYC, Intel Xeon)."]}